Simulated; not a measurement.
{"material": "amorphous SiO₂/largely crystalline HfO₂ with an oxide layer of 50% Al and 50% Ho, at 10.9×10¹⁴ cations/cm²", "family": "thinner and thicker dipole layers between amorphous silica and largely crystalline hafnia", "design": {"dopant": "Al", "codopant": "Ho", "share": 50, "cations": 12}, "added_cations_1e14_per_cm2": {"Al": 5.44, "Ho": 5.44}, "method": "Learned potentials made this structure. NEP89 quenched the two films, and PET-MAD relaxed them, and then, with every mass set to 25 u, melted the middle of the stack at 5000 K, held it at 3200 K for 4.5 ps, cooled it to 1400 K in 9 ps and then to 100 K, and relaxed it. r²SCAN in our DFT code at 500 eV (PAW, Γ point, dipole correction) then relaxed it for up to 12 steps, towards 0.12 eV/Å. Atoms tagged 0 stayed where the potentials put them, and those tagged 2 moved as one body. The undoped stacks' and crystalline oxides' values were calculated beforehand in our DFT code, with the same PAW files. A threshold shift is the vacuum step of a blank, which is the same stack with a layer of HfO₂, less this stack's. The learned potential is poor for open 4f shells, so it melted Y in place of Ho, and only the DFT relaxation tells the two apart. There Ho is trivalent, with its 4f electrons held in the core, so their levels are left out of the gap. The blank's layer has as many cations as this one. What HSE06 adds to the blank is taken from a blank with eight. No cell was tested for whether bonds still join the silica to the hafnia.", "check_against_measurements": "At this dose the method failed its check. With La, Al and Y, mean shifts from the blank were 0.37 V off, where predicting no shift gives 0.29, though the three came out in the measured order. From the stack with no layer, which wasn't the check's zero, they were 0.20 V off. The measured values were interpolated or scaled from other doses, and the other elements and quantities are unchecked at this one. Measured with Al alone, in other stacks: +40 mV for each 10¹⁴/cm² (Suarez-Segovia et al., IEEE Electron Device Letters), and +0.12 V for 0.56 nm of its oxide (Zheng et al., IEEE Transactions on Electron Devices, 2022). No measured shift was compared for Ho.", "limits": "There is no silicon channel, gate metal or fixed charge, and the layer was put at the interface by hand. The potentials have no explicit long-range electrostatics. PET-MAD's energies favour large dipoles more than r²SCAN's do, so it probably exaggerates differences between layers. The slab's free faces can set its gap. The melt's height is fixed by an assumed volume for each oxide, which the added thickness mostly repeats.", "note": "This is one small glass. Its step scatters from glass to glass by 0.6 to 1.2 V, depending on the layer, so only the mean of many is a prediction. A state's shares are as our DFT code divides it among the atoms, and another division would give other shares.", "caution": "Some of these results are doubtful; see the notes after them.", "zero_of_the_shifts": "The blank only adds HfO₂ to HfO₂, which should shift nothing, yet its vacuum step lies 0.41 ± 0.05 V from that of the stack with no layer, for an unknown cause. So the zero of these shifts is unsure by about that much, and those from the blank were mostly more negative than the measured ones. This layer's mean shift is negative from the blank and positive from the stack with no layer, so the calculation doesn't show which way it moves a threshold.", "threshold_shift_of_all_cells_V": {"mean": -0.282, "standard_error": 0.087, "cells": 128, "mean_from_the_stack_with_no_layer": 0.128}, "r2SCAN": {"vacuum_step_hafnia_less_silica_eV": -1.596, "slab_gap_eV": 4.384, "highest_filled_state_shares": {"Si": 0.03, "O": 0.96, "Hf": 0.0, "Al": 0.0, "Ho": 0.01}, "lowest_empty_state_shares": {"Si": 0.0, "O": 0.4, "Hf": 0.6, "Al": 0.0, "Ho": 0.0}, "threshold_shift_V": -0.13, "largest_force_left_eV_per_angstrom": 0.117, "dopants": {"Al": {"effective_coordination_number": 4.49, "oxygen_bond_angstrom": 1.833, "share_of_its_oxygens_on_Si": 0.52, "share_of_its_oxygens_on_Hf": 0.48}, "Ho": {"effective_coordination_number": 5.32, "oxygen_bond_angstrom": 2.254, "share_of_its_oxygens_on_Si": 0.57, "share_of_its_oxygens_on_Hf": 0.43}}, "Si_O_Si_bridges": 36, "oxygens_on_one_Si": 24, "O_O_bonds": 0}, "structure_from_the_learned_potentials": {"cell_angstrom": [10.5, 10.5, 30.0], "elements": "Si Si O O O O Si Si O Si Si Si O O Si O O O O O Si Si Si O Si Si O O Si Si O Si O O O O O Si Si O O O O O O O O O O O Si O Si O O O Si O O O Si O O O O O O O O Si Si O O O O O O O O Hf Hf O Hf Hf O O Hf O O Hf Hf O O O Hf O O O O O O O Hf O O Hf Hf Hf Hf O O Hf Hf O O O Hf Hf O O O O O O Hf O O Hf Hf O O O O Hf O O Hf O O O Hf O Hf O Al O Ho Ho O O O O O O O Al O Ho Ho O O Ho O Ho O Al O Al Al Al O O O O", "tags": "010100010111011111010101011000001110111100011011101101011010000110011010122222112222222112211212121211111112222112212221112122121212211111221111111111111111111111111111111111", "positions_angstrom": [[0.085, 1.847, 6.307], [1.312, 8.44, 9.463], [5.733, 1.923, 8.97], [9.886, 0.459, 13.463], [9.48, 2.924, 5.676], [9.494, 8.159, 6.247], [8.336, 3.964, 6.303], [2.652, 10.114, 11.628], [6.788, 7.422, 6.017], [0.806, 1.342, 13.514], [6.876, 1.178, 9.834], [3.708, 9.251, 16.372], [6.843, 3.628, 5.728], [4.12, 0.007, 11.034], [5.255, 9.489, 10.448], [0.452, 5.137, 11.992], [6.917, 1.379, 11.421], [0.166, 0.643, 19.194], [8.656, 5.58, 6.198], [6.833, 6.587, 10.711], [0.212, 9.227, 6.598], [0.718, 6.821, 12.172], [4.4, 2.756, 8.575], [10.101, 7.391, 13.122], [8.275, 7.118, 6.679], [8.216, 6.923, 9.837], [1.857, 9.736, 10.266], [4.267, 8.167, 5.236], [3.259, 9.254, 5.986], [3.869, 7.798, 8.354], [1.657, 8.867, 5.875], [5.261, 3.991, 5.989], [4.085, 2.329, 14.29], [0.771, 7.516, 10.708], [5.515, 4.39, 13.498], [4.216, 2.88, 5.364], [1.852, 0.963, 12.212], [4.177, 1.669, 15.78], [7.187, 7.843, 11.705], [3.477, 3.209, 9.796], [1.594, 2.156, 5.758], [10.28, 0.24, 6.111], [2.362, 7.375, 8.782], [4.644, 8.181, 9.712], [2.687, 9.045, 12.785], [8.092, 7.309, 8.299], [8.345, 1.507, 9.225], [7.576, 2.806, 14.312], [7.981, 4.261, 12.16], [3.715, 9.208, 7.556], [7.166, 4.209, 13.554], [8.497, 8.261, 10.801], [5.203, 6.975, 5.915], [7.816, 5.24, 14.612], [8.313, 3.641, 7.883], [6.524, 9.913, 14.359], [6.342, 8.335, 14.358], [0.012, 2.103, 7.909], [9.233, 5.734, 9.986], [4.516, 6.73, 7.355], [3.172, 1.799, 6.035], [5.078, 5.465, 5.289], [3.427, 1.845, 7.646], [2.052, 6.54, 13.157], [10.06, 3.277, 10.152], [3.462, 0.288, 5.479], [4.916, 3.97, 7.601], [3.839, 0.092, 15.512], [6.398, 10.13, 9.522], [9.313, 2.744, 8.777], [3.994, 3.87, 13.788], [0.502, 9.185, 8.217], [10.455, 8.802, 15.882], [4.338, 4.227, 22.951], [1.862, 2.472, 24.709], [4.671, 5.977, 24.763], [9.921, 2.47, 24.764], [1.862, 5.974, 24.71], [5.63, 0.515, 18.782], [6.357, 7.093, 17.411], [3.228, 9.474, 23.236], [7.111, 9.476, 24.708], [5.816, 7.723, 24.338], [0.564, 4.219, 24.339], [4.338, 0.725, 22.952], [1.811, 7.725, 22.751], [0.564, 7.72, 24.338], [7.743, 7.508, 18.903], [8.705, 0.605, 15.982], [0.567, 0.72, 24.339], [8.479, 9.473, 23.236], [2.635, 4.41, 18.914], [4.778, 5.952, 17.366], [9.591, 0.721, 22.951], [4.1, 9.465, 19.417], [7.061, 7.72, 22.751], [3.003, 9.31, 21.119], [1.862, 9.472, 24.709], [3.086, 0.739, 19.428], [7.112, 5.976, 24.711], [8.395, 5.836, 17.113], [2.932, 2.638, 21.113], [7.154, 4.122, 20.635], [7.796, 2.623, 17.77], [8.259, 0.41, 19.038], [9.461, 6.266, 18.836], [1.577, 4.434, 20.714], [3.227, 5.976, 23.236], [5.814, 0.723, 24.339], [4.67, 9.473, 24.763], [7.109, 2.472, 24.708], [1.175, 8.158, 17.406], [7.151, 0.853, 17.238], [9.922, 5.971, 24.761], [1.811, 4.223, 22.753], [5.102, 8.792, 17.099], [8.478, 2.47, 23.237], [8.478, 5.971, 23.236], [4.668, 2.477, 24.764], [8.308, 9.379, 21.02], [0.544, 9.375, 20.88], [2.926, 4.588, 14.854], [9.588, 4.219, 22.952], [8.321, 2.334, 21.004], [3.228, 2.476, 23.236], [7.061, 0.722, 22.752], [2.723, 9.54, 17.637], [5.813, 4.224, 24.34], [9.498, 2.355, 19.079], [7.058, 4.225, 22.753], [7.85, 6.06, 21.126], [1.811, 0.726, 22.751], [9.589, 7.722, 22.949], [6.888, 7.878, 20.704], [5.677, 9.564, 20.881], [3.103, 5.873, 21.144], [6.841, 0.709, 20.567], [5.857, 2.429, 20.638], [4.34, 7.725, 22.95], [9.921, 9.471, 24.763], [1.577, 0.848, 20.656], [0.515, 6.217, 20.434], [3.96, 6.004, 19.232], [5.499, 4.769, 19.711], [10.171, 10.444, 15.297], [10.457, 3.172, 17.481], [8.793, 3.787, 16.07], [9.203, 6.887, 14.982], [8.856, 4.394, 19.463], [0.647, 6.236, 17.501], [2.976, 4.043, 12.524], [0.498, 2.752, 20.466], [2.761, 8.111, 15.629], [4.873, 7.726, 14.152], [5.724, 1.707, 16.236], [9.67, 9.72, 19.753], [10.132, 8.36, 18.668], [4.22, 2.565, 19.192], [1.818, 3.05, 11.022], [1.136, 0.952, 15.049], [7.131, 7.78, 15.704], [1.754, 4.182, 16.763], [2.541, 7.654, 19.212], [7.638, 0.891, 13.344], [0.222, 4.895, 15.044], [3.144, 7.783, 13.891], [0.716, 2.92, 13.201], [1.425, 4.656, 13.669], [9.389, 4.558, 11.221], [1.6, 7.883, 20.854], [7.428, 7.624, 13.287], [5.271, 7.578, 19.443], [6.01, 8.939, 11.771], [3.343, 2.491, 16.915]]}, "structure_after_r2SCAN": {"cell_angstrom": [10.5, 10.5, 30.0], "elements": "Si Si O O O O Si Si O Si Si Si O O Si O O O O O Si Si Si O Si Si O O Si Si O Si O O O O O Si Si O O O O O O O O O O O Si O Si O O O Si O O O Si O O O O O O O O Si Si O O O O O O O O Hf Hf O Hf Hf O O Hf O O Hf Hf O O O Hf O O O O O O O Hf O O Hf Hf Hf Hf O O Hf Hf O O O Hf Hf O O O O O O Hf O O Hf Hf O O O O Hf O O Hf O O O Hf O Hf O Al O Ho Ho O O O O O O O Al O Ho Ho O O Ho O Ho O Al O Al Al Al O O O O", "tags": "010100010111011111010101011000001110111100011011101101011010000110011010122222112222222112211212121211111112222112212221112122121212211111221111111111111111111111111111111111", "positions_angstrom": [[0.085, 1.847, 6.307], [1.326, 8.458, 9.437], [5.733, 1.923, 8.97], [9.949, 0.456, 13.294], [9.48, 2.924, 5.676], [9.494, 8.159, 6.247], [8.336, 3.964, 6.303], [2.715, 10.158, 11.539], [6.788, 7.422, 6.017], [0.865, 1.333, 13.389], [6.887, 1.183, 9.824], [3.722, 9.274, 16.275], [6.843, 3.628, 5.728], [4.18, 0.04, 10.955], [5.296, 9.492, 10.398], [0.518, 5.138, 11.92], [6.942, 1.376, 11.412], [0.376, 0.62, 18.973], [8.656, 5.58, 6.198], [6.895, 6.594, 10.726], [0.212, 9.227, 6.598], [0.757, 6.823, 12.108], [4.4, 2.756, 8.575], [10.104, 7.355, 13.029], [8.275, 7.118, 6.679], [8.259, 6.937, 9.828], [1.917, 9.749, 10.199], [4.267, 8.167, 5.236], [3.259, 9.254, 5.986], [3.869, 7.798, 8.354], [1.657, 8.867, 5.875], [5.261, 3.991, 5.989], [4.103, 2.316, 14.151], [0.78, 7.55, 10.676], [5.556, 4.363, 13.399], [4.216, 2.88, 5.364], [1.904, 1.015, 12.082], [4.27, 1.683, 15.645], [7.237, 7.886, 11.674], [3.479, 3.226, 9.782], [1.594, 2.156, 5.758], [10.28, 0.24, 6.111], [2.362, 7.375, 8.782], [4.674, 8.173, 9.696], [2.743, 9.108, 12.716], [8.092, 7.309, 8.299], [8.358, 1.51, 9.226], [7.696, 2.85, 14.24], [8.022, 4.293, 12.092], [3.715, 9.208, 7.556], [7.204, 4.227, 13.479], [8.533, 8.297, 10.759], [5.203, 6.975, 5.915], [7.8, 5.295, 14.53], [8.313, 3.641, 7.883], [6.532, 10.001, 14.292], [6.378, 8.423, 14.293], [0.012, 2.103, 7.909], [9.301, 5.768, 9.952], [4.516, 6.73, 7.355], [3.172, 1.799, 6.035], [5.078, 5.465, 5.289], [3.427, 1.845, 7.646], [2.106, 6.581, 13.064], [10.078, 3.285, 10.135], [3.462, 0.288, 5.479], [4.916, 3.97, 7.601], [3.933, 0.1, 15.421], [6.445, 10.132, 9.483], [9.313, 2.744, 8.777], [4.027, 3.864, 13.672], [0.502, 9.185, 8.217], [10.512, 8.724, 15.709], [4.568, 4.203, 22.721], [2.092, 2.448, 24.478], [4.901, 5.953, 24.532], [10.151, 2.446, 24.533], [2.092, 5.95, 24.479], [5.834, 0.518, 18.564], [6.521, 7.023, 17.293], [3.458, 9.45, 23.005], [7.341, 9.451, 24.477], [6.046, 7.699, 24.107], [0.794, 4.195, 24.108], [4.568, 0.701, 22.722], [2.041, 7.7, 22.52], [0.794, 7.696, 24.107], [7.928, 7.562, 18.726], [8.777, 0.528, 15.748], [0.797, 0.696, 24.108], [8.709, 9.449, 23.005], [2.814, 4.379, 18.716], [4.931, 5.918, 17.164], [9.821, 0.697, 22.72], [4.334, 9.458, 19.169], [7.291, 7.696, 22.52], [3.216, 9.25, 20.881], [2.092, 9.448, 24.478], [3.336, 0.727, 19.24], [7.342, 5.951, 24.48], [8.454, 5.85, 16.99], [3.148, 2.627, 20.885], [7.366, 4.1, 20.399], [7.96, 2.624, 17.581], [8.461, 0.388, 18.799], [9.604, 6.266, 18.732], [1.761, 4.415, 20.508], [3.457, 5.952, 23.006], [6.044, 0.699, 24.108], [4.9, 9.449, 24.532], [7.339, 2.448, 24.477], [1.286, 8.084, 17.21], [7.276, 0.877, 17.029], [10.152, 5.947, 24.53], [2.041, 4.199, 22.522], [5.059, 8.767, 17.08], [8.708, 2.446, 23.006], [8.708, 5.947, 23.005], [4.898, 2.452, 24.534], [8.52, 9.383, 20.806], [0.752, 9.377, 20.669], [2.981, 4.59, 14.75], [9.818, 4.195, 22.722], [8.533, 2.307, 20.778], [3.458, 2.451, 23.005], [7.291, 0.698, 22.521], [2.689, 9.578, 17.492], [6.043, 4.2, 24.109], [9.701, 2.314, 18.84], [7.288, 4.2, 22.522], [8.113, 6.049, 20.867], [2.041, 0.701, 22.52], [9.819, 7.698, 22.718], [7.08, 7.883, 20.504], [5.886, 9.568, 20.646], [3.319, 5.824, 20.932], [7.056, 0.709, 20.344], [6.065, 2.423, 20.408], [4.57, 7.701, 22.719], [10.151, 9.446, 24.532], [1.794, 0.825, 20.425], [0.716, 6.214, 20.276], [4.127, 5.984, 19.025], [5.724, 4.765, 19.483], [10.258, 10.366, 15.111], [10.606, 3.11, 17.223], [8.907, 3.875, 15.931], [9.202, 6.926, 14.868], [9.095, 4.352, 19.251], [0.756, 6.156, 17.398], [2.995, 4.064, 12.43], [0.71, 2.723, 20.23], [2.816, 8.115, 15.509], [4.936, 7.767, 14.069], [5.824, 1.759, 16.071], [9.869, 9.718, 19.543], [10.297, 8.338, 18.498], [4.404, 2.575, 18.99], [1.816, 3.1, 10.953], [1.232, 0.845, 14.883], [7.177, 7.893, 15.645], [1.863, 4.187, 16.644], [2.722, 7.591, 18.976], [7.728, 0.928, 13.305], [0.26, 4.947, 14.929], [3.209, 7.818, 13.777], [0.752, 2.92, 13.154], [1.468, 4.665, 13.581], [9.434, 4.585, 11.176], [1.813, 7.888, 20.628], [7.504, 7.72, 13.26], [5.466, 7.519, 19.286], [6.036, 8.948, 11.73], [3.443, 2.498, 16.783]]}, "notes_on_the_results": {"known_limit": "Where our DFT code holds a lanthanide's 4f shell in the core, it uses pslibrary's PAW files with an added f projector. That projector was set by agreement with VASP, so a repeat in VASP isn't wholly independent. "}, "run_times": ["melt and quench of 2 cells with the learned potential PET-MAD, 64 runs (174 atoms): 2,247 to 5,195 s each on 4 vCPUs (AMD EPYC, Intel Xeon).", "r²SCAN relaxation in our DFT code, 128 runs (174 atoms): 154 to 872 s each on 16 vCPUs (AMD EPYC, Intel Xeon).", "HSE06 single point in our DFT code, 4 runs (174 atoms): 819 to 1,365 s each on 16 vCPUs (AMD EPYC, Intel Xeon)."]}